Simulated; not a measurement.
{"formula": "Sb2S3", "space_group": "Pnma", "property": "an insulator's onset of absorption, refractive index and limiting solar efficiency", "method": {"name": "an absorption spectrum, starting from the crystal as relaxed in r²SCAN+rVV10", "program": "dft", "settings": {"gap": "G0W0", "wavelength": 589, "thickness": 500}, "run_in": "r²SCAN+rVV10", "by_quantity": ["optical gap: r²SCAN+rVV10 with independent particles and G₀W₀'s gap, where absorption reaches 1 per μm; by direct transitions alone, 0.14 eV above the indirect gap", "band gap: G₀W₀ from r²SCAN", "birefringence: r²SCAN+rVV10 with independent particles and G₀W₀'s gap, at long wavelengths; in size", "electronic permittivity: r²SCAN+rVV10 with independent particles and G₀W₀'s gap; a mean over directions", "refractive index: r²SCAN+rVV10 with independent particles and G₀W₀'s gap, at long wavelengths; a mean over directions"], "in_general": "Direct transitions are summed as independent particles, usually on r²SCAN's bands, and all are moved by one shift, to the chosen method's least direct gap. Excitons, local fields, phonons and spin–orbit coupling are left out. Abbe numbers are typically a quarter too high, and absorption near the edge is often only half the measured. The DFT code gives the shifted dielectric function and the gap's transitions, from few k-points, since it interpolates by k·p theory. Our own scripts work out the absorption, indices, Kane energy and a film's limiting efficiency under NREL's ASTM G173 spectrum.", "caveats": ["A shift to G₀W₀'s gap, with no excitons to draw the absorption back down, tends to make the index and its dispersion too low, most where the gap is wide."]}, "notes": ["Local fields would lower the index and the absorption most for light polarised perpendicular to its chains. If p, d or f levels of Sb form a band edge, spin–orbit coupling mixes them, which can brighten a weak or forbidden transition, though not one that parity forbids, and can shrink the spread between polarisations.", "A shift to G₀W₀'s gap, with no excitons to draw the absorption back down, tends to make the index and its dispersion too low, most where the gap is wide. Our tests of the index and the Abbe number were with HSE06's gap."], "structure": {"cell": {"a": 11.479, "b": 3.842, "c": 11.214}, "sites": [["Sb", "4c", 0.0289, 0.25, 0.1732], ["Sb", "4c", 0.3526, 0.25, 0.965], ["S", "4c", 0.0496, 0.25, 0.6223], ["S", "4c", 0.2046, 0.25, 0.3091], ["S", "4c", 0.376, 0.25, 0.5608]], "relaxed_in": "r²SCAN+rVV10", "starting_structure": "a measured one from the Crystallography Open Database"}, "values": {"photon_energy_at_which_absorption_reaches_1_per_μm_in_eV": "2.06 (by direct transitions alone, 0.14 eV above the indirect gap)", "height_of_the_onset_of_absorption_above_the_band_gap_in_eV": 0.14, "Kane_energy_of_the_transition_across_the_least_direct_gap_in_eV": 0.0, "spread_of_the_onset_of_absorption_between_polarisations_in_eV": 0.11, "absorption_coefficient_at_589_nm_in_per_μm": 3.58, "limiting_solar_efficiency_of_a_film_500_nm_thick_in_%": 19.7, "refractive_index_at_589_nm": 4.2, "refractive_index_at_589_nm_if_that_lies_below_the_direct_gap": null, "long-wave_refractive_index_by_independent_particles": 3.34, "electronic_permittivity_by_independent_particles": 11.18, "birefringence_at_589_nm": 0.937, "birefringence_at_589_nm_if_that_lies_below_the_direct_gap": null, "long-wave_birefringence_by_independent_particles": 0.542, "Abbe_number": null, "band_gap_by_G₀W₀_to_which_the_spectrum_is_moved_in_eV": 1.92}, "notes_on_the_results": {"notes": ["Optical spectrum by independent particles, in the DFT code with r²SCAN+rVV10, without excitons, local fields, phonons or spin–orbit coupling. Every transition is moved up by 0.45 eV, which makes the least direct gap the same as in G₀W₀ from r²SCAN, 2.05 eV. The band gap in G₀W₀ from r²SCAN is 1.92 eV, and without phonons nothing is absorbed between the two.", "The transition across r²SCAN+rVV10's least direct gap, at Γ, is forbidden or nearly so: its Kane energy 2|p|²/m is under 0.01 eV. The first one at that point whose mean Kane energy is 1 eV or more lies 0.19 eV higher.", "Averaged over polarisations, absorption reaches 1 per μm (10⁴ cm⁻¹) at 2.06 eV, which is 0.14 eV above the band gap of 1.92 eV, and 10 per μm at 2.50 eV. At 589 nm (2.10 eV) it is 3.6 per μm.", "Some polarisation reaches 1 per μm at 2.05 eV, and at 2.16 eV all of them do, a spread of 0.11 eV. By axis, it is first reached at 2.05 eV along a, 2.16 eV along b and 2.05 eV along c.", "Up to 9 eV, the mean ε₂ has a peak of 21 at 3.6 eV.", "With the ions held, the mean permittivity is 11.18 in the static limit, for a long-wave index of 3.34 and a birefringence of 0.542. At 589 nm the mean refractive index is 4.20 (3.62 along a, 4.38 along b and 4.56 along c), with a birefringence of 0.937. That photon's energy lies above the direct gap, so the index there is the real part of a complex one, and can change fast with the wavelength. The mean index rises by 0.7065 from 656 to 486 nm, for an Abbe number of 4.5, which doesn't count, since the crystal absorbs at or near those wavelengths.", "Sunlight (AM1.5G) offers 16.4 mA/cm² above the band gap of 1.92 eV, of which a film 500 nm thick on a mirror, with no reflection at its front, absorbs 13.2 by direct transitions. With only the radiative loss of a perfect absorber with that gap, the film's efficiency would be 19.7%."]}, "run_times": {"this_calculation": ["G₀W₀@r²SCAN quasiparticle energies with their ground state, 3 runs (20 atoms): from 2.9 min (2 k-points, 1,219 bands, 100 eV screening cutoff) to 19 min (2 k-points, 1,328 bands, 105 eV screening cutoff) on 4 vCPUs (Intel Xeon), summing to 28 min.", "G₀W₀@r²SCAN quasiparticle energies with their ground state, 2 runs (20 atoms): 6.3 min (2 k-points, 2,500 bands, 165 eV screening cutoff) and 11 min (12 k-points, 1,219 bands, 100 eV screening cutoff) on 16 vCPUs (Intel Xeon).", "G₀W₀@r²SCAN quasiparticle energies with their ground state (20 atoms, 2 k-points, 4,828 bands, 260 eV screening cutoff): 16 min on 60 vCPUs (AMD EPYC).", "r²SCAN+rVV10 single point with band energies (20 atoms, 20 k-points, bands at 4 k-points): 17 s on 4 vCPUs (Intel Xeon).", "r²SCAN+rVV10 single point with independent-particle optics, 2 runs (20 atoms, 32 k-points): 32 s (1 k-point for the optics, 35 empty bands) and 9.0 min (91 empty bands) on 4 vCPUs.", "Together these used 24 vCPU-hours."]}}